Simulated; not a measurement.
{"fragment": "SiHI2", "formula": "SiHI2", "covered_by": "I*, 10 in the cell, or 6.5 a nm²", "face": "TaSi₂(10-12)", "about": "Part of a network of reactions for the thermal atomic layer deposition of TaSi2 on itself. The slab was cut from the crystal at rev-vdW-DF2's lattice (a = 4.800, c = 6.586 Å), and is 7.6 Å thick, with its lowest 52% of atoms held and Si outermost. In rev-vdW-DF2 it had the lowest surface energy of 24 endings of 6 low-index faces that aren't polar, each in its smallest cell, at chemical potentials midway between those of the film's equilibria with its two neighbouring solids. In rev-vdW-DF2's tests of this slab with Cl, CO and an adatom, a finer k-mesh than the energies' moved an energy of adsorption by up to 0.009 eV (0.6%), a wider cell (where the site was the same) by 0.01 eV (0.7%), and more held layers by 0.06 eV (3.8%), where the percentages are of those energies' mean size.", "method": "Plane-wave PAW DFT in our DFT code. rev-vdW-DF2 made the structures and vibrations, from starts that learned potentials proposed, and r²SCAN+rVV10, optB88-vdW and RPBE are single points on those structures. optB88-vdW is close kin to rev-vdW-DF2, so their agreement shows little. RPBE has no dispersion, so it binds large fragments too weakly, to the slab and to each other. A star marks what is adsorbed. Energies are electronic, with no zero-point energy unless they say so. PET-MAD ran with D3 dispersion. The slab is Ta27Si60, with its lowest 45 atoms held, in a cell of 1.53 nm² by 25 Å, with a dipole correction. Its k-mesh is 2×2 shifted for structures and 3×3 shifted for energies, which are extrapolated from a Gaussian smearing of 0.2 eV. Each energy had a search for lower electronic states. rev-vdW-DF2's also tested for a magnet, and the other methods have spin only where it found one. In a bond or a structure the slab's atoms are marked (s) and the layer's (l), and z is from the slab's highest atom under the layer alone. Atoms count as bonded within 1.22 times the sum of their covalent radii plus 0.1 Å, and hollows of different stacking aren't told apart. Wavenumbers are with the slab held still, so by the reduced mass the stretch of a bond to one of its atoms is too low, by up to about half where that atom is much the lighter. The layer is held still too, so the stretch of a heavy atom's bond to one of its light atoms can be several times too low. The layer's copies are spectators, and whatever the equation names is added to them. Every structure has that same count, which stay whole on the slab but are arranged anew, and its energy is taken against the layer alone, as its own search arranged it, which needn't be the lowest way. What is added can squeeze the spectators into the rest of a small cell, which can cost more than on a wide face at this coverage. Only a metal atom that is added, bare or in a complex, may bond to spectators, and not if one of its ligands is their like. Any other bond to one counts as another species, and so as another step. Whether such a layer would form, or last at a process's temperature, isn't tested here.", "the_layer_alone_in_rev-vdW-DF2": {"copies_by_their_bonds": {"I to 1 Si and 1 Ta": 5, "I to 1 Si": 4, "I to 1 Ta": 1}, "it_rebuilds_the_face": "It moves atoms of the slab by up to about 0.8 Å."}, "known_errors": ["Against 9 binding energies of H, O and small molecules on Ru, Rh and Ir, derived from measurements, the mean absolute error was 0.33 eV (29% of the mean size) in rev-vdW-DF2, 0.49 (43%) in r²SCAN+rVV10, 0.33 (29%) in optB88-vdW and 0.29 (25%) in RPBE. In rev-vdW-DF2, all of them were too strong. RPBE's error is mostly that of NH₃ and two alkanes, which it binds too weakly or not at all. In rev-vdW-DF2, 7 differences between them of over 0.2 eV (0.61 on average) were 25% off, and 100% had the right sign. So rev-vdW-DF2 missed our pass mark (0.2 eV and 25%, with differences under 50% off and 85% right in sign). Trends between faces are barely tested. No measured case had a halogen, a precursor or a large ligand, or was on Mo or a compound.", "That check is of clean faces. Among spectators only two values were checked, water's binding among O on Ru and CO's barrier to burning among O on Rh (with 0.44 of a layer, against the measured 0.5), and the mean absolute error was 0.18 eV (20% of the mean size) in rev-vdW-DF2, 0.33 (37%) in r²SCAN+rVV10, 0.18 (21%) in optB88-vdW and 0.27 (30%) in RPBE. These are too few for a pass.", "A lower arrangement may exist. A fragment that is no step's reactant has seldom had such a start.", "Of 161 random states and tops on covered faces, a search twice as long from another seed found one lower by over 0.1 eV for 29 (18%), by 1.12 eV at most, and only a higher one for 25. It found one for 1 of the 2 that had none.", "In 14 random cases with no spin in the narrower cells, VASP's r²SCAN+rVV10 gave the saddles' heights over their two ends within 0.008 eV of this program's on average (1.0% of their mean size), and 0.04 eV at worst."], "search": "The learned potential PET-MAD relaxed 118 starts, and then 64 changes to the lowest. Some were set aside, as it bonded to a spectator (28 starts); two spectators came within bonding distance (26 starts); a spectator rose out of contact with the slab (17 starts); it broke up (9 starts); one of the slab's atoms left its site (2 starts). Another learned potential relaxed the lowest again. DFT relaxed 4 of the proposed structures.", "reaction": "2 HI(g) + SiH4(g) → SiHI2* + 2.5 H2(g)", "its_energy_eV": {"covered": {"rev-vdW-DF2": -1.0, "r²SCAN+rVV10": -1.13, "optB88-vdW": -1.01, "RPBE": 0.61, "range": "1.74 eV, 186% of their mean size (0.13 eV without RPBE)", "signs": "differ, but only by RPBE's"}, "clean": {"rev-vdW-DF2": -2.6, "r²SCAN+rVV10": -2.61, "optB88-vdW": -2.59, "RPBE": -1.48}}, "rise_from_the_clean_face_eV": {"rev-vdW-DF2": 1.6, "r²SCAN+rVV10": 1.48, "optB88-vdW": 1.58, "RPBE": 2.09, "range": "0.61 eV, 36% of their mean size (0.12 eV without RPBE)", "signs": "agree"}, "in_rev-vdW-DF2": {"bonded": "Si to 1 Si", "bonded_on_the_clean_face": "Si to 1 Ta; I to 1 Si and 1 Ta", "bonds_to_the_slab_Å": {"Si2–Si(s)": [2.48]}, "own_bonds_Å": {"I1–Si2": 2.52, "Si2–H3": 1.5, "Si2–I4": 2.51}, "bader_charge_e": -0.1, "bader_charges_e": {"I1": -0.44, "Si2": 1.37, "H3": -0.62, "I4": -0.41}, "work_function_eV": {"the_layer_alone": 4.92, "with_it": 4.87}, "wavenumbers_cm-1": "33 43 48 58 67 98 189 310 339 654 689 2108", "to_the_nearest_spectators_Å": ["H3–I(l) 3.62", "I4–I(l) 3.64", "I1–I(l) 3.68"], "structure_Å": "I1 0.00 0.00 3.95; Si2 1.63 1.61 2.90; H3 1.11 2.95 3.34; I4 3.56 1.23 4.46; Si(s) 1.53 1.83 0.43; I(l) 1.22 6.22 1.79; I(l) 4.40 4.06 2.34; I(l) -1.93 2.29 1.81"}, "doubts": ["Some of these results are doubtful; see the notes after them."], "notes_on_the_results": {"doubts": ["SiHI2*, with the layer, moves an atom of the slab by about 1.34 Å, so it doesn't simply lie on the face as that was cut.", "In rev-vdW-DF2 2 of 5 starts of SiHI2* on the clean face didn't stay as they were. The lowest of those became SiHI* + I*, 0.58 eV below the given state, which may be short-lived."]}, "run_times": ["a search for a fragment's layers with the learned potential PET-MAD (103 atoms): 1,424 s on 16 vCPUs (AMD EPYC).", "anneals by molecular dynamics, and relaxations with a learned potential, and not DFT (97 atoms): 120 s on one shared H100.", "relaxations with a learned potential, and not DFT, 2 runs (97 to 101 atoms): 1 s each on one shared H100.", "rev-vdW-DF2 relaxation of a slab in our DFT code, 9 runs (97 to 101 atoms): 80 to 194 s each on 16 vCPUs (AMD EPYC, Intel Xeon).", "rev-vdW-DF2 single point on a slab in our DFT code, with a search for lower electronic states, 4 runs (97 to 101 atoms): 39 to 442 s each on 16 vCPUs (AMD EPYC).", "a search for a fragment's poses with the learned potential PET-MAD (91 atoms): 813 s on 16 vCPUs (AMD EPYC).", "a search for a fragment's poses among spectators with the learned potential PET-MAD (101 atoms): 531 s on 16 vCPUs (AMD EPYC).", "r²SCAN+rVV10 single point on a slab in our DFT code, with a search for lower electronic states, 2 runs (97 to 101 atoms): 276 to 289 s each on 16 vCPUs (AMD EPYC).", "optB88-vdW single point on a slab in our DFT code, with a search for lower electronic states, 2 runs (97 to 101 atoms): 75 to 102 s each on 16 vCPUs (AMD EPYC).", "RPBE single point on a slab in our DFT code, with a search for lower electronic states, 2 runs (97 to 101 atoms): 97 to 111 s each on 16 vCPUs (AMD EPYC, Intel Xeon).", "rev-vdW-DF2 force constants of an adsorbate by finite differences in our DFT code (101 atoms): 1,239 s on 16 vCPUs (Intel Xeon)."]}